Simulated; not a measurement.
{"formula": "CuGeSiP3", "space_group": "Cm", "property": "Seebeck coefficient against doping and temperature", "of": {"carriers": "electrons"}, "method": {"name": "Boltzmann equation at a constant relaxation time, on HSE06's bands with spin–orbit coupling, as our own script fitted them to its levels and r²SCAN's", "program": "The DFT code and BoltzTraP2 26.3.1", "known_error": "In our tests on five undoped semimetals at 300 K, it had the wrong sign in two, and missed the measured coefficients by 8 to 79 μV/K, while it gave another, Fe₂VAl, a false gap of about 1 eV. In later tests with the DFT code on ScAs and WSi₂, whose bands overlap by over 1 eV, it had the right signs, and missed their small coefficients by up to 7 μV/K. In our tests on 16 doped crystals with gaps under 1 eV in r²SCAN, it missed 66 measured coefficients by 20 μV/K in the median, and nine in ten by under 70."}, "notes": ["BoltzTraP2 interpolated the bands from 560 k-points that symmetry leaves distinct, and misses further points near the edges by about 2 meV.", "The undoped values hang on the gap, and the coefficient above all on the assumption that electrons and holes have the same relaxation time. At 300 K they hold only for a perfect crystal, since a real one's defects can outnumber so few carriers.", "Each mass is that of one parabolic band with as many electrons and the same conductivity or Seebeck coefficient. Those are of the electrons alone, and count the undoped crystal's own among them.", "The values without an axis are for grains of all orientations side by side. In so low a symmetry the axes are the conductivity's principal ones, which are found anew at each doping and temperature.", "While one sign of carrier conducts, the coefficient depends on how the relaxation time changes with energy, and not on its length. The second set of values has scattering in proportion to the density of states, which in doped crystals missed measurements by more, nearly always falling short, and sometimes had the wrong sign.", "Doping only moves the Fermi level in the static crystal's bands, which is crude at 10²¹ per cm³. Phonon drag and polarons are left out, and whether the crystal can be so doped or so heated isn't calculated."], "caution": "Some of these results are doubtful; see the notes after them.", "values": {"net_doping_per_cm3": [1e+18, 1e+19, 1e+20, 1e+21], "seebeck_coefficient_microvolt_per_K": {"300 K": [-479, -287, -116, -41], "600 K": [-179, -357, -196, -78], "900 K": [-68, -184, -248, -112]}, "seebeck_coefficient_with_scattering_by_density_of_states_microvolt_per_K": {"300 K": [-385, -208, -83, -11], "600 K": [-164, -293, -138, -26], "900 K": [-16, -116, -174, -46]}, "seebeck_coefficient_by_axis_microvolt_per_K": {"best conducting": {"300 K": [-488, -294, -119, -37], "600 K": [-159, -356, -194, -73], "900 K": [-46, -165, -242, -105]}, "second": {"300 K": [-460, -268, -103, -44], "600 K": [-383, -358, -181, -82], "900 K": [-70, -294, -238, -118]}, "third": {"300 K": [-467, -280, -143, -55], "600 K": [22, -373, -267, -97], "900 K": [-220, -142, -315, -131]}}, "conductivity_over_relaxation_time_1e18_per_ohm_m_s": {"300 K": [0.092, 0.9, 8.4, 70], "600 K": [0.28, 0.87, 8.1, 69], "900 K": [1.6, 1.8, 7.8, 67]}, "conductivity_over_relaxation_time_by_axis_1e18_per_ohm_m_s": {"best conducting": {"300 K": [0.19, 1.9, 18, 140], "600 K": [0.61, 1.9, 17, 140], "900 K": [3.5, 3.9, 16, 130]}, "second": {"300 K": [0.072, 0.69, 5.6, 41], "600 K": [0.14, 0.57, 5.0, 40], "900 K": [0.72, 0.88, 4.6, 38]}, "third": {"300 K": [0.014, 0.13, 1.2, 29], "600 K": [0.08, 0.17, 1.7, 29], "900 K": [0.5, 0.58, 2.2, 29]}}, "undoped_seebeck_coefficient_microvolt_per_K": {"300 K": -135, "600 K": -62, "900 K": -53}, "undoped_seebeck_coefficient_with_scattering_by_density_of_states_microvolt_per_K": {"300 K": -272, "600 K": -65, "900 K": -3}, "undoped_seebeck_coefficient_by_axis_microvolt_per_K": {"best conducting": {"300 K": -79, "600 K": -40, "900 K": -31}, "second": {"300 K": -585, "600 K": -187, "900 K": -34}, "third": {"300 K": 237, "600 K": -45, "900 K": -238}}, "undoped_conductivity_over_relaxation_time_1e18_per_ohm_m_s": {"300 K": 0.0023, "600 K": 0.26, "900 K": 1.6}, "undoped_conductivity_over_relaxation_time_by_axis_1e18_per_ohm_m_s": {"best conducting": {"300 K": 0.0051, "600 K": 0.58, "900 K": 3.5}, "second": {"300 K": 0.0012, "600 K": 0.12, "900 K": 0.72}, "third": {"300 K": 0.00067, "600 K": 0.081, "900 K": 0.49}}, "undoped_carriers_of_each_sign_per_cm3": {"300 K": 1.5e+16, "600 K": 1.7e+18, "900 K": 1.1e+19}, "fermi_level_above_the_conduction_band_bottom_eV": {"300 K": [-0.07, 0.0, 0.09, 0.33], "600 K": [-0.16, -0.08, 0.06, 0.32], "900 K": [-0.18, -0.15, 0.01, 0.3]}, "conductivity_mass_in_electron_masses": {"300 K": [0.31, 0.31, 0.33, 0.4], "600 K": [0.34, 0.34, 0.35, 0.41], "900 K": [0.36, 0.36, 0.37, 0.42]}, "seebeck_mass_in_electron_masses": {"300 K": [0.9, 0.92, 0.93, 1.4], "600 K": [0.97, 0.97, 1.0, 1.4], "900 K": [1.1, 1.1, 1.1, 1.4]}, "highest_power_factor_over_relaxation_time_1e10_W_per_m_K2_s": {"300 K": 12, "600 K": 42, "900 K": 83}, "doping_at_that_power_factor_per_cm3": {"300 K": 1e+21, "600 K": 1e+21, "900 K": 1e+21}, "seebeck_coefficient_at_that_power_factor_microvolt_per_K": {"300 K": -41, "600 K": -78, "900 K": -112}, "with_a_coefficient_of_at_least_100_microvolt_per_K": {"highest_power_factor_over_relaxation_time_1e10_W_per_m_K2_s": {"300 K": 12, "600 K": 39}, "doping_at_that_power_factor_per_cm3": {"300 K": 7e+19, "600 K": 5e+20}, "seebeck_coefficient_at_that_power_factor_microvolt_per_K": {"300 K": -144, "600 K": -101}}, "gap_of_these_bands_eV": 0.37}, "structure": {"cell": {"a": 12.36, "b": 3.73, "c": 5.319, "beta": 115.37}, "sites": [["Cu", "2a", 0, 0, 0], ["Ge", "2a", 0.3354, 0, 0.3246], ["Si", "2a", 0.6616, 0, 0.6485], ["P", "2a", 0.1611, 0, 0.9029], ["P", "2a", 0.5031, 0, 0.2412], ["P", "2a", 0.8335, 0, 0.5943]], "relaxed_in": "r²SCAN", "starting_structure": "a calculated one from the Open Quantum Materials Database"}, "ground_state": {"method": "r²SCAN", "program": "dft", "energy_above_hull_meV_per_atom": 7, "magnetic_order": "none"}, "notes_on_the_results": {"notes": ["The bands are r²SCAN's, corrected by a fit to HSE06's own levels at 71 k-points. Near the edges the fit misses a point that is left out of it by about 6 meV, on average.", "The bands have a gap of 0.37 eV, against an overlap of 0.07 eV in r²SCAN with spin–orbit coupling.", "Within 0.3 eV of their bottom, the conduction bands have minima at a point near k = (1.3, 0, −0.32) (2 valleys) and at a point near k = (0.99, 0.34, 0) (2 valleys, 0.14 eV higher). Here k is in the reciprocal axes of the conventional cell. Valleys with a barrier of under 15 meV between them count as one.", "If the real crystal has a gap, even HSE06 may leave it too narrow or closed, since the structure was relaxed without one, which can move the bonds that set it.", "The undoped crystal's own electrons and holes change the coefficient by 10 μV/K or more up to 10¹⁹ per cm³ at 600 K and up to 10¹⁹ at 900 K, and the second set's often at heavier doping and lower temperature too. Those values hang on the gap, and on giving electrons and holes the same relaxation time.", "The highest power factor is sought among the dopings of 10¹⁷ to 10²¹ per cm³ that give the coefficient the carriers' own sign, and leave the Fermi level within 0.5 eV of the gap. At 300, 600 and 900 K it is still rising at one of those limits. At 300 and 600 K its coefficient is under 100 μV/K in size, so the carriers' own conduction of heat would leave a poor thermoelectric.", "The remaining notes are on the crystal's structure and ground state.", "The ground state's bands, in r²SCAN, touch or overlap only slightly, and that functional can close a real gap."]}, "run_times": {"this_property": ["r²SCAN+SOC single point with band energies, 7 runs (6 atoms, 480 k-points): from 18 s (bands at 9 k-points) to 40 s (bands at 128 k-points) on 16 vCPUs (AMD EPYC), summing to 3.0 min.", "Gaussian-process model of a hybrid's correction to the bands, 3 runs: 2 s each on 4 vCPUs (Intel Xeon), summing to 6 s.", "HSE06+SOC single point with band energies, 2 runs (6 atoms, 72 k-points, light settings): 93 s (bands at 20 k-points) and 1.9 min (bands at 25 k-points) on 16 vCPUs (AMD EPYC).", "BoltzTraP2, band interpolation and Boltzmann transport (6 atoms, 12 bands, 560 irreducible k-points): 9 s on 4 vCPUs (Intel Xeon).", "BoltzTraP2, band interpolation and search for valleys (6 atoms, 12 bands, 560 irreducible k-points): 6 s on 4 vCPUs (Intel Xeon).", "Together these used 1.7 vCPU-hours."]}}